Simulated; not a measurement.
{"formula": "Ta4AlC3", "space_group": "P6_3/mmc", "property": "the elastic constants, and the bulk, shear and Young's moduli", "method": {"name": "small strains, starting from the crystal as relaxed in r²SCAN", "program": "VASP 6.6.1", "run_in": "r²SCAN", "as_run": ["VASP strained the relaxed crystal, in r²SCAN."], "in_general": "The cell is strained slightly along each independent direction, its atoms are relaxed, and the elastic constants are read from the stresses, in the ground state's own method and magnetic order. The moduli are Hill's means for a dense polycrystal at 0 K. They say how a perfect crystal gives at first, and nothing of when it yields or breaks. Our DFT code, VASP or ABINIT gives the forces and stresses, and our own scripts fit the constants to them. Outside our DFT code they also relax the atoms, and they correct VASP's stress for its cutoff.", "caveats": ["Two forms have this group. This is α, of the Ti₄AlN₃ type, and β is calculated apart."]}, "notes": ["VASP strained the relaxed crystal, in r²SCAN."], "caution": "Some of these results are doubtful; see the notes after them.", "values": {"bulk_modulus_in_GPa": 250, "shear_modulus_in_GPa": 160, "Young's_modulus_in_GPa": 396}, "structure": {"cell": {"a": 3.124, "c": 24.175}, "sites": [["Ta", "4e", 0, 0, 0.1574], ["Ta", "4f", "1/3", "2/3", 0.0552], ["Al", "2c", "1/3", "2/3", 0.25], ["C", "2a", 0, 0, 0], ["C", "4f", "1/3", "2/3", 0.6079]], "relaxed_in": "r²SCAN", "starting_structure": "a measured one from the Crystallography Open Database"}, "notes_on_the_results": {"notes": ["Elastic constants in GPa (atoms relaxed under strains of about 2%, x along a and y in the plane of a and b): C₁₁ = 466, C₁₂ = 157, C₁₃ = 153, C₃₃ = 396, C₄₄ = 183.", "A polycrystal, by Hill's mean: bulk modulus 250 GPa, shear modulus 160 GPa, Young's modulus 396 GPa, Poisson's ratio 0.24.", "A strain moves atoms by up to 0.06 Å, so a constant may depend on the strain's size."]}, "run_times": {"this_calculation": ["The learned potential PET-OMat, finite-difference Hessian to precondition DFT's relaxation, 5 runs (16 atoms): 8 to 12 s each on 4 vCPUs (Intel Xeon), summing to 51 s.", "VASP, r²SCAN relaxation in a fixed cell for the elastic constants, 3 runs (16 atoms, 972 k-points): from 12 min (3 steps) to 83 min (4 steps) on 16 vCPUs, summing to 1.8 h.", "VASP, r²SCAN relaxation in a fixed cell for the elastic constants, 2 runs (16 atoms, 972 k-points): 47 min (4 steps) and 54 min (3 steps) on 32 vCPUs.", "VASP, r²SCAN single point for the elastic constants (16 atoms, 972 k-points): 5.2 min on 16 vCPUs (AMD EPYC).", "Together these used 85 vCPU-hours."]}}